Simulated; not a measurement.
{"formula": "V2Se3", "space_group": "P-1", "property": "magnetic ground state among collinear orders", "method": {"name": "r²SCAN", "program": "dft", "known_error": "On metals of V to Ni other than oxides and halides in our tests, it told rightly whether a magnet has a net moment or is an antiferromagnet in 82 of 96, made strong magnets' net moments 14% too large on average, and gave moments to 13 of 22 that have no magnetic order. Its competing phases and elements may have used any of our builds. Put on one zero, their energies agreed within 0.13 meV per atom in nine of ten, but about one magnetic run in fifty ended in another state."}, "notes": ["The moments are spins alone, and a site's is that within a sphere whose radius is about 0.4 of its atom's shortest bond.", "A label such as V1 counts that element's sites, in the structure's order.", "The polarisation is averaged over about 0.1 eV.", "Without a U, r²SCAN can turn an insulating sulfide or selenide with moments into a metal, as r²SCAN did GaV₄S₈ in our tests, though most such metals had no gap in HSE06 either.", "r²SCAN can give a metal moments that are too large, or that the real one lacks, and can choose the wrong order.", "r²SCAN's large moments on V made several metals' volumes over 5% too large in our tests."], "caution": "Some of these results are doubtful; see the notes after them.", "values": {"magnetic_order": "ferromagnetic", "kind_of_order_is_decided_in_this_method": true, "net_moment_μB_per_formula_unit": 4.0, "magnetisation_T": 0.46, "site_moments_μB": {"V1": 1.94, "V2": 1.99, "V3": 1.83, "Se3": -0.14, "Se1": -0.13, "Se2": -0.11}, "spin_polarisation_at_fermi_level_percent": 100, "whole_band_gap_of_the_insulating_spin_eV": 0.78, "list_of_orders_from_another_structure_or_filling": [{"order": "parallel spins", "energy_meV_per_magnetic_atom": 0}, {"order": "spins opposed in none of the V–V pairs at 3.13 Å, 1/3 at 3.67 Å, 1/3 at 3.69 Å and 1/3 at 4.69 Å", "energy_meV_per_magnetic_atom": 20}, {"order": "spins opposed in none of the V–V pairs at 3.13 Å, 1/3 at 3.67 Å, 2/3 at 3.69 Å and 1/3 at 4.69 Å", "energy_meV_per_magnetic_atom": 35}, {"order": "spins opposed in half of the V–V pairs at 3.13 Å, half at 3.67 Å, all at 3.69 Å and none at 4.69 Å", "energy_meV_per_magnetic_atom": 36}, {"order": "spins opposed in all of the V–V pairs at 3.13 Å, half at 3.67 Å, all at 3.69 Å and half at 4.69 Å", "energy_meV_per_magnetic_atom": 51}]}, "structure": {"cell": {"a": 6.207, "b": 6.282, "c": 6.861, "alpha": 63.46, "beta": 65.14, "gamma": 62.15}, "sites": [["V", "1a", 0, 0, 0], ["V", "1h", 0.5, 0.5, 0.5], ["V", "2i", 0.2039, 0.1752, 0.4804], ["Se", "2i", 0.0881, 0.4156, 0.7428], ["Se", "2i", 0.2276, 0.911, 0.2726], ["Se", "2i", 0.4035, 0.7483, 0.7624]], "relaxed_in": "r²SCAN", "starting_structure": "a calculated one from the Open Quantum Materials Database"}, "ground_state": {"method": "r²SCAN", "program": "dft", "energy_above_hull_meV_per_atom": 22}, "notes_on_the_results": {"notes": ["By their coarse meshes of k-points, the list's energies can be several meV off.", "The runs in the list of orders had another structure, spin state or filling of the orbitals than the ground state, so their energies don't measure the coupling of its spins.", "The crystal's relaxation began in space group R-3 with 10 atoms in the primitive cell, and didn't keep that symmetry.", "Another structure of this formula, one built by analogy in space group P-1 too but with its atoms arranged differently, lies 18 meV per atom below the crystal.", "This is the lowest state found from 15 collinear starts. The list's distances and energies, per V, are from rougher runs with fewer k-points, on the structure to which parallel spins first relaxed. With the two compared states relaxed and with the full k-points, the best other state of short period (spins opposed in none of the pairs at 3.13 Å, 1/3 at 3.67 Å, 2/3 at 3.69 Å and 1/3 at 4.69 Å) lies 22 meV per V higher. An order that turns over less often, as with two layers up and two down, or unevenly, as with one spin in four, lies closer to parallel spins, at +13.0 meV per V with the full k-points, but isn't counted as the best other state. The list leaves out further states, from +39 up.", "Parallel spins gain 29 meV per V by a distortion that changes the crystal's symmetry, to which an opposed order led, and the comparison allows for that.", "It is a half-metal, with its gap in the minority spin."]}}